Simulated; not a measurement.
{"formula": "Ba3CrNp2O9", "space_group": "Cm", "property": "relaxed structure and formation energy", "method": {"name": "r²SCAN+U (U = 1 eV on Cr and 1 eV on Np)", "program": "dft", "known_error": "On 18 oxides and halides of Np and Pu in our tests, each left out of the fit of its elements' energies, it missed measured formation enthalpies by 0.04 eV per atom on average, but, partly against estimated enthalpies, it put some halides 0.05 to 0.27 too low."}, "notes": ["A learned potential took the relaxation's first steps, and DFT finished it. No distortion of lower symmetry was looked for, except any that an order of spins or orbitals brings, so the crystal may be unstable against one.", "The values with spin–orbit coupling rest on a further run, with no atom moved and the spins started along c. All the others leave it out.", "The hull is built from a list of measured and predicted phases of these elements, in the same method. Most of those were relaxed by a learned potential and then loosely by DFT, which in a few left the potential's cell as it was.", "The energies of the metals with a U, and of O₂, F₂ and Cl₂, each have a shift that is fitted to measured formation enthalpies.", "A label such as Ba1 counts that element's sites, in the structure's order.", "The formation energy is relative to bcc Ba, Cr's fitted energy, Np's fitted energy and O₂'s fitted energy.", "Our list of phases has no other structure of this formula, so none was compared.", "The moments on neptunium are the spins alone, without the orbital moment, which opposes the spin and is usually as large or larger. The real moments on neptunium, and their order, may be quite different, or they may vanish.", "Neptunium has no stable isotope, so this crystal is radioactive.", "Its gap is called direct or indirect in the zone of the magnetic cell, which is twice as large as the crystal's primitive cell and folds its bands.", "The formation energy isn't corrected for spin–orbit coupling.", "In our tests on oxides, the gap in r²SCAN with a U missed measured ones by 0.5 eV on average, and was about as often too wide as too narrow.", "With spin–orbit coupling a gap in r²SCAN+U is usually too narrow, so it needn't be nearer the real one than the gap without.", "r²SCAN+U can choose the wrong magnetic order, or give one to a crystal that really has none.", "With a U, an order of the d orbitals can distort a crystal far more than it really does."], "caution": "Some of these results are doubtful; see the notes after them.", "structure": {"cell": {"a": 10.4, "b": 5.982, "c": 7.386, "beta": 90.17}, "sites": [["Ba", "2a", 0, 0, 0], ["Ba", "2a", 0.3318, 0, 0.3141], ["Ba", "2a", 0.6655, 0, 0.6551], ["Cr", "2a", 0.6656, 0, 0.1591], ["Np", "2a", 0.3329, 0, 0.8394], ["Np", "2a", 0.9993, 0, 0.4751], ["O", "2a", 0.1694, 0, 0.6633], ["O", "2a", 0.5033, 0, 0.9982], ["O", "2a", 0.823, 0, 0.3128], ["O", "4b", 0.0871, 0.2637, 0.3126], ["O", "4b", 0.2456, 0.2561, 0.9976], ["O", "4b", 0.4167, 0.245, 0.6652]], "relaxed_in": "r²SCAN+U (U = 1 eV on Cr and 1 eV on Np)", "before_relaxation": {"source": "a calculated one from the Alexandria database", "space_group": "P-3m1", "cell": {"a": 6.027, "c": 7.433}, "sites": [["Ba", "1a", 0, 0, 0], ["Ba", "2d", "1/3", "2/3", 0.3425], ["Cr", "1b", 0, 0, 0.5], ["Np", "2d", "1/3", "2/3", 0.8209], ["O", "3e", 0.5, 0, 0], ["O", "6i", 0.1612, 0.8388, 0.6599]]}}, "values": {"formation_energy_eV_per_atom": -3.185, "energy_above_hull_meV_per_atom": 28, "band_gap_eV": 1.44, "gap_is_direct": false, "least_direct_gap_eV": 1.49, "density_g_per_cm3": 7.82, "volume_Å3_per_atom": 15.32, "magnetic_order": "antiferromagnetic", "kind_of_order_is_decided_in_this_method": true, "net_moment_μB_per_formula_unit": 0.0, "band_gap_with_spin_orbit_eV": 1.19, "dimensions_of_bonding": 3, "is_polar": false, "nearest_neighbours_Å": {"Cr–O": 1.99, "Np–O": 2.12, "Ba–O": 2.93}, "neighbours": {"Ba1, Ba2 and Ba3": "12 O at 2.93 to 3.10 Å [BaO₁₂ cuboctahedron]", "Cr": "6 O (3 at 1.99 and 3 at 2.06 Å) [CrO₆ octahedron]", "Np1": "6 O (1 at 2.12, 2 at 2.13 and 3 at 2.14 Å) [NpO₆ octahedron, angles 87 to 93°]", "Np2": "6 O (2 at 2.18, 1 at 2.19 and 3 at 2.25 Å) [NpO₆ octahedron, angles 85 to 93°]", "O1 and O6": "2 Np at 2.14 to 2.25 Å (178 to 179° apart) and 4 Ba at 2.98 to 3.10 Å", "O2, O3, O4 and O5": "1 Cr at 1.99 to 2.06 Å, 1 Np at 2.12 to 2.19 Å and 4 Ba at 2.93 to 3.05 Å"}, "shortest_distances_of_other_pairs_Å": {"Ba–Np": 3.51, "Ba–Cr": 3.64}, "lowest_mixture_of_other_formulas": [{"formula": "Ba2CrNpO6", "space_group": "Fm-3m", "share_of_atoms": 0.667, "formation_energy_eV_per_atom": -3.097, "structure_is_by_analogy": true}, {"formula": "BaNpO3", "space_group": "Pnma", "share_of_atoms": 0.333, "formation_energy_eV_per_atom": -3.444, "structure_is_by_analogy": true}], "energy_above_that_mixture_meV_per_atom": 28}, "notes_on_the_results": {"notes": ["The crystal's structure is within 0.1 Å of space group P-3m1.", "The crystal's relaxation began in space group P-3m1 with 15 atoms in the primitive cell, and didn't keep that symmetry.", "Through their 12 O, Ba1 and Ba2 each share faces with 6 Ba, 3 Cr and 5 Np, and corners with 12 Ba. Through its 12 O, Ba3 shares faces with 6 Ba, 2 Cr and 6 Np, and corners with 12 Ba. Through its 6 O, Cr shares faces with 8 Ba, and corners with 6 Np. Through its 6 O, each Np shares faces with 8 Ba, and corners with 3 Cr and 3 Np (Np–O–Np 178 to 179°).", "Occupations of the d and f shells' natural orbitals, out of 1 for each spin, with U = 1 eV on Cr and 1 eV on Np: Cr, majority 0.98 × 3, 0.31 × 2 and minority 0.23 × 2, 0.10 × 2, 0.09; Np1, majority 1.00, 0.99, 0.28 × 2, 0.19, 0.10 × 2 and minority 0.18 × 2, 0.17, 0.10 × 2, 0.07, 0.00; Np2, majority 0.99 × 3, 0.14 × 3, 0.00 and minority 0.11 × 2, 0.10, 0.05, 0.04 × 2, 0.00. These 5f orbitals are found without spin–orbit coupling, which would mix them, so the real states are combinations of them.", "The electrons with a U may settle in several states, and this is the lowest that a search found in this cell. The orbitals with a U have less symmetry than the starting structure, and the atoms were free to follow."]}, "run_times": {"relaxation_and_ground_state": ["The learned potential PET-OMat, first guess at the structure, which DFT may not use (15 atoms): 7 s on 4 vCPUs (Intel Xeon).", "r²SCAN+U single point, 16 runs: from 28 s to 5.5 min (both of those: 15 atoms, 48 k-points, spin-polarised) on 4 vCPUs (Intel Xeon), summing to 30 min.", "r²SCAN+U single point, 20 runs (30 atoms, spin-polarised, light settings): from 21 s (18 k-points) to 73 s (24 k-points) on 16 vCPUs, summing to 13 min.", "r²SCAN+U search for the lowest filling of the orbitals, 3 runs (spin-polarised, light settings): from 92 s (30 atoms, 9 k-points) to 8.0 min (15 atoms, 18 k-points) on 4 vCPUs (Intel Xeon), summing to 17 min.", "r²SCAN+U relaxation, 8 runs (spin-polarised): from 2.5 min (15 atoms, 36 k-points, 10 steps) to 9.2 min (15 atoms, 100 k-points, 10 steps) on 16 vCPUs (Intel Xeon), summing to 44 min.", "r²SCAN+U single point with band energies, 3 runs (30 atoms, spin-polarised): from 63 s (16 k-points, bands at 9 k-points) to 1.8 min (80 k-points, bands at 10 k-points) on 16 vCPUs, summing to 4.2 min.", "r²SCAN+U+SOC single point with band energies, 2 runs (30 atoms, 16 k-points): 6.1 min (bands at 9 k-points) and 73 min (with a search for the band edges over many further k-points) on 16 vCPUs (Intel Xeon).", "Together these used 41 vCPU-hours."]}}